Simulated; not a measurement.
{"formula": "SrAg2FeF8", "space_group": "P2/m", "property": "relaxed structure and formation energy", "method": {"name": "r²SCAN+U (U = 2.5 eV on Fe)", "program": "dft", "known_error": "On oxides and halides with a U in our tests, it missed measured formation enthalpies by 0.03 eV per atom and volumes by 1% on average. Its competing phases and elements may have used one too. Put on one zero, their energies agreed within 0.13 meV per atom in nine of ten, but about one magnetic run in fifty ended in another state."}, "notes": ["The hull is built from a list of measured and predicted phases of these elements, in the same method. Most of those were relaxed by a learned potential and then loosely by DFT, which in a few left the potential's cell as it was.", "The energies of the metals with a U, and of O₂, F₂ and Cl₂, each have a shift that is fitted to measured formation enthalpies.", "In our tests on fluorides of Cr and Co, the method favoured the metal's higher valence by about 0.2 eV per metal atom, which bears on the energy above the hull.", "A label such as F1 counts that element's sites, in the structure's order.", "The formation energy is relative to fcc Ag, fcc Sr (ferromagnetic in r²SCAN, unlike the real metal; the moments lower that metal by about 8 meV per Sr atom), Fe's fitted energy and F₂'s fitted energy.", "Our list of phases has no other structure of this formula, so none was compared.", "Its gap is called direct or indirect in the zone of the magnetic cell, which is twice as large as the crystal's primitive cell and folds its bands.", "r²SCAN+U can choose the wrong magnetic order, or give one to a crystal that really has none."], "caution": "Some of these results are doubtful; see the notes after them.", "values": {"formation_energy_eV_per_atom": -2.432, "energy_above_hull_meV_per_atom": 59, "band_gap_eV": 0.4, "gap_is_direct": true, "least_direct_gap_eV": 0.4, "density_g_per_cm3": 4.95, "volume_Å3_per_atom": 14.29, "magnetic_order": "antiferromagnetic", "kind_of_order_is_decided_in_this_method": true, "net_moment_μB_per_formula_unit": 0.0, "dimensions_of_bonding": 3, "is_polar": false, "nearest_neighbours_Å": {"Fe–F": 1.95, "Ag–F": 2.25, "Sr–F": 2.43}, "neighbours": {"Ag": "6 F (2 at 2.25, 2 at 2.29 and 2 at 2.47 Å)", "Sr": "8 F (2 at 2.43, 4 at 2.46 and 2 at 2.88 Å)", "Fe": "6 F (4 at 1.95 and 2 at 1.97 Å) [FeF₆ octahedron, angles 83 to 97°]", "F1": "2 Ag at 2.25 Å and 2 Sr at 2.43 and 2.88 Å", "F2": "1 Fe at 1.97 Å and 2 Ag at 2.29 Å", "F3": "1 Fe at 1.95 Å, 1 Sr at 2.46 Å and 1 Ag at 2.47 Å"}, "shortest_distances_of_other_pairs_Å": {"Ag–Ag": 3.4, "Sr–Fe": 3.55, "Ag–Fe": 3.74, "Ag–Sr": 3.81}, "lowest_mixture_of_other_formulas": [{"formula": "Ag2FeF5", "space_group": "Immm", "share_of_atoms": 0.333, "formation_energy_eV_per_atom": -1.932, "structure_is_by_analogy": true}, {"formula": "SrFeF5", "space_group": "P2_1/c", "share_of_atoms": 0.292, "formation_energy_eV_per_atom": -3.349, "structure_is_from": "the Materials Project"}, {"formula": "SrAgF4", "space_group": "I4/mcm", "share_of_atoms": 0.25, "formation_energy_eV_per_atom": -2.813, "structure_is_by_analogy": true}, {"formula": "AgF2", "space_group": "Pbca", "share_of_atoms": 0.125, "formation_energy_eV_per_atom": -1.342, "structure_is_from": "the Materials Project"}], "energy_above_that_mixture_meV_per_atom": 59}, "structure": {"cell": {"a": 4.524, "b": 7.098, "c": 5.365, "beta": 95.77}, "sites": [["Ag", "2i", 0, 0.2602, 0], ["Sr", "1g", 0.5, 0, 0.5], ["Fe", "1h", 0.5, 0.5, 0.5], ["F", "2m", 0.0268, 0, 0.2402], ["F", "2n", 0.1283, 0.5, 0.2758], ["F", "4o", 0.3924, 0.2948, 0.7139]], "relaxed_in": "r²SCAN+U (U = 2.5 eV on Fe)", "before_relaxation": {"source": "a calculated one from the Alexandria database", "space_group": "P2/m", "cell": {"a": 4.836, "b": 7.114, "c": 5.48, "beta": 94.84}, "sites": [["Ag", "2i", 0, 0.2602, 0], ["Sr", "1g", 0.5, 0, 0.5], ["Fe", "1h", 0.5, 0.5, 0.5], ["F", "2m", 0.0775, 0, 0.2319], ["F", "2n", 0.1629, 0.5, 0.2591], ["F", "4o", 0.3639, 0.2947, 0.6962]]}}, "notes_on_the_results": {"notes": ["DFT reaches this structure both by itself and after a learned potential has taken the relaxation's first steps. No distortion of lower symmetry was looked for, except any that an order of spins or orbitals brings, so the crystal may be unstable against one.", "Through its 6 F, Ag shares edges with 2 Ag and 2 Sr, and corners with 2 Sr and 4 Fe. Through its 8 F, Sr shares edges with 4 Ag, 2 Sr and 2 Fe, and corners with 4 Ag. Through its 6 F, Fe shares edges with 2 Sr, and corners with 8 Ag.", "Occupations of the d shells' natural orbitals, out of 1 for each spin, with U = 2.5 eV on Fe: Fe, majority 0.99 × 5 and minority 0.21, 0.20, 0.08 × 2, 0.07.", "The electrons with a U may settle in several states, and this is the lowest that a search found in this cell.", "The crystal has moments on Ag, which has no U, and in our tests on such compounds the gap in r²SCAN+U was typically a third of HSE06's."]}, "run_times": {"relaxation_and_ground_state": ["The learned potential PET-OMat, first guess at the structure, which DFT may not use (12 atoms): 12 s on 4 vCPUs (Intel Xeon).", "r²SCAN+U single point, 16 runs: from 14 s (12 atoms, 120 k-points, light settings) to 31 s (12 atoms, 120 k-points, spin-polarised, light settings) on 4 vCPUs (AMD EPYC), summing to 5.7 min.", "r²SCAN+U single point, 12 runs (spin-polarised): from 13 s (24 atoms, 60 k-points, light settings) to 24 s (12 atoms, 256 k-points) on 16 vCPUs (AMD EPYC), summing to 3.5 min.", "r²SCAN+U search for the lowest filling of the orbitals, 3 runs (spin-polarised, light settings): from 15 s (12 atoms, 12 k-points) to 23 s (24 atoms, 8 k-points) on 4 vCPUs (AMD EPYC), summing to 57 s.", "r²SCAN+U relaxation, 6 runs (spin-polarised): from 9 s (12 atoms, 60 k-points, 2 steps) to 32 s (12 atoms, 96 k-points, 11 steps) on 16 vCPUs (AMD EPYC), summing to 1.8 min.", "r²SCAN+U single point with band energies, 2 runs (24 atoms, 120 k-points, spin-polarised): 17 s (bands at 18 k-points) and 54 s (bands at 130 k-points) on 16 vCPUs (AMD EPYC).", "Together these used 2.2 vCPU-hours."]}}